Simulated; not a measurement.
{"formula": "K3Tl2AcO6", "space_group": "C2/m", "property": "refractive index and optical absorption", "method": {"name": "r²SCAN by independent particles, moved to HSE06's gap, without excitons, local fields, phonons or spin–orbit coupling", "program": "dft", "known_error": "In our tests on 54 crystals with direct gaps over 1.2 eV, it missed the refractive index measured below the gap by 3% on average, while Abbe numbers were about a quarter too high, and absorption near the edge was often only half the measured."}, "notes": ["If p, d or f levels of Tl form a band edge, spin–orbit coupling mixes them, which can brighten a weak or forbidden transition, though not one that parity forbids, and can shrink the spread between polarisations.", "The onsets share the error of HSE06's gap. In our tests on 56 compounds of Tl, Pb or Bi, HSE06 without spin–orbit coupling missed the measured gap by 0.5 eV on average, and was usually too wide.", "The remaining notes are on the crystal's structure and ground state.", "The gap in r²SCAN is typically 20 to 30% too narrow, by our tests.", "With spin–orbit coupling a gap in r²SCAN is usually too narrow, so it needn't be nearer the real one than the gap without."], "structure": {"cell": {"a": 16.159, "b": 3.617, "c": 7.43, "beta": 107.77}, "sites": [["K", "2a", 0, 0, 0], ["K", "4i", 0.3295, 0, 0.6776], ["Tl", "4i", 0.3298, 0, 0.1629], ["Ac", "2c", 0, 0, 0.5], ["O", "4i", 0.1628, 0, 0.62], ["O", "4i", 0.1811, 0, 0.0488], ["O", "4i", 0.4826, 0, 0.2593]], "relaxed_in": "r²SCAN", "starting_structure": "a calculated one from the Alexandria database"}, "values": {"refractive_index_at_long_wavelengths": 2.05, "electronic_permittivity": 4.19, "refractive_index_at_589_nm": 2.17, "refractive_index_at_589_nm_by_polarisation": {"at 27° from c": 2.07, "along b": 2.22, "at 45° from a": 2.23}, "birefringence_at_long_wavelengths": 0.129, "birefringence_at_589_nm": 0.159, "abbe_number": null, "onset_of_direct_absorption_at_1_per_μm_eV": 2.46, "onset_above_band_gap_eV": 0.35, "onset_of_direct_absorption_at_10_per_μm_eV": 3.36, "direct_absorption_at_589_nm_per_μm": 0, "efficiency_of_an_ideal_solar_cell_0.5_μm_thick_by_direct_absorption_percent": 11.1}, "ground_state": {"method": "r²SCAN", "program": "dft", "energy_above_hull_meV_per_atom": 45, "magnetic_order": "none"}, "notes_on_the_results": {"notes": ["Every transition is moved up by 0.79 eV, which makes the least direct gap 2.36 eV, as in HSE06. The band gap in HSE06 is 2.11 eV, and without phonons nothing is absorbed between the two.", "The transition across r²SCAN's least direct gap, at Γ, is weak: its Kane energy 2|p|²/m is 0.53 eV, as a mean over polarisations. That is summed over the 2 transitions within about 0.03 eV of the lowest. The first transition at that point whose mean Kane energy is 1 eV or more lies 0.85 eV higher.", "Some polarisation reaches 1 per μm at 2.37 eV, and at 2.71 eV all of them do, a spread of 0.34 eV. The first polarisation lies at 42° from a and the last at 30° from c, 84° apart.", "Up to 9 eV, the mean ε₂, smoothed by 0.1 eV, has peaks of 3.1 at 4.2 eV, 4.3 at 6.8 eV and 3.2 at 8.3 eV.", "The mean index rises by 0.1406 from 656 to 486 nm, for an Abbe number of 8.3, which doesn't count, since the crystal absorbs at or near those wavelengths.", "Sunlight (AM1.5G) offers 12.3 mA/cm² above the band gap of 2.11 eV, of which a film 500 nm thick on a mirror, with no reflection at its front, absorbs 6.7 by direct transitions. With only the radiative loss of a perfect absorber with that gap, a film's efficiency would be 11.1%.", "Spin–orbit coupling, which is left out, narrows the band gap by 0.23 eV, but hardly changes the least direct one."]}, "run_times": {"this_property": ["HSE06 single point with band energies (12 atoms, 80 k-points, bands at 4 k-points): 30 s on 16 vCPUs (Intel Xeon).", "r²SCAN single point with independent-particle optics, 2 runs (12 atoms, 96 k-points): 31 s (1 k-point for the optics, 31 empty bands) and 20 min (54 empty bands, k·p interpolation between the k-points) on 4 vCPUs (Intel Xeon).", "Together these used 88 vCPU-minutes."]}}